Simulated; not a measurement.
{"formula": "CsRbS", "space_group": "P4/nmm", "property": "band gap", "method": {"name": "HSE06, without phonons or spin–orbit coupling, but for the values that name the coupling", "program": "dft", "known_error": "In our tests on 150 semiconductors to which it gave 1 to 4 eV, HSE06 missed the measured gap by 0.3 eV on average, and was up to about 1 eV too narrow in ionic ones."}, "caution": "The crystal's structure or ground state is in some doubt; see the notes after the results.", "structure": {"origin_choice": 2, "cell": {"a": 5.582, "c": 7.879}, "sites": [["Cs", "2a", 0.75, 0.25, 0], ["Rb", "2b", 0.75, 0.25, 0.5], ["S", "2c", 0.25, 0.25, 0.2642]], "relaxed_in": "r²SCAN+rVV10", "starting_structure": "a calculated one from the Open Quantum Materials Database"}, "values": {"band_gap_eV": 2.95, "gap_type": "indirect, but nearly direct", "valence_top_at": "M", "conduction_bottom_at": "Γ", "least_direct_gap_eV": 2.98, "least_direct_gap_at": "Γ", "band_gap_with_spin_orbit_eV": 2.95}, "ground_state": {"method": "r²SCAN+rVV10", "program": "dft", "energy_above_hull_meV_per_atom": 31, "band_gap_eV": 2.26, "magnetic_order": "none"}, "notes_on_the_results": {"notes": ["Spin–orbit coupling doesn't change the gap in r²SCAN on this structure, and so is taken not to change HSE06's.", "The remaining notes are on the crystal's structure and ground state.", "The crystal lies 31 meV per atom above another structure of this formula, one built by analogy with a form of CsTlS, in space group Pnma."]}, "run_times": {"this_property": ["HSE06 single point (6 atoms, 32 k-points): 14 s on 16 vCPUs (Intel Xeon).", "r²SCAN single point, 2 runs (6 atoms): 4 s (36 k-points) and 6 s (150 k-points) on 4 vCPUs (Intel Xeon).", "r²SCAN single point with band energies, 2 runs (6 atoms, 36 k-points): 6 s (bands at 46 k-points) and 10 s (bands at 11 k-points) on 4 vCPUs (Intel Xeon).", "r²SCAN+SOC single point with band energies (6 atoms, 36 k-points, with a search for the band edges over many further k-points): 8 s on 16 vCPUs (Intel Xeon).", "Together these used 7.6 vCPU-minutes.", "Of these, the runs added for a study of the band edges with spin–orbit coupling (methods run: r²SCAN, r²SCAN+SOC) used 3.9 vCPU-minutes.", "A calculation may also rest on runs that weren't added for it."]}}